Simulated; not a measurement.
{"formula": "RhTaO4", "space_group": "P2/c", "property": "effective masses", "method": {"name": "r²SCAN without spin–orbit coupling or phonons, as the bare bands' conductivity masses, averaged over each edge's carriers at 300 K", "program": "The DFT code and BoltzTraP2 26.3.1", "known_error": "We have no test on the edges of a gap that may lie between d levels, whose masses depend strongly on the functional."}, "notes": ["A carrier's mass is the harmonic mean over directions.", "The distance to the next band is the least at one k-point, among the states within 0.1 eV of the edge.", "Coordinates of k are in the reciprocal axes of the conventional cell."], "caution": "Some of these results are doubtful; see the notes after them.", "structure": {"cell": {"a": 4.543, "b": 5.688, "c": 5.122, "beta": 90.3}, "sites": [["Rh", "2e", 0, 0.1445, 0.25], ["Ta", "2f", 0.5, 0.6653, 0.25], ["O", "4g", 0.2339, 0.1166, 0.9145], ["O", "4g", 0.2741, 0.3896, 0.4244]], "relaxed_in": "r²SCAN", "starting_structure": "a calculated one from the Open Quantum Materials Database"}, "values": {"electron_mass_mₑ": 0.9, "electron_masses_by_direction_mₑ": {"along [10−1]": 0.62, "along b": 0.93, "at 7° from [101]": 1.5}, "electron_density_of_states_mass_mₑ": 0.9, "effective_density_of_conduction_states_at_300_K_per_cm3": 2.1e+19, "conduction_bottom_at": "Γ", "distance_to_the_next_conduction_band_eV": 0.15, "hole_mass_mₑ": 1.7, "hole_masses_by_direction_mₑ": {"at 20° from [101]": 0.91, "along b": 2.0, "at 13° from [10−1]": 8.6}, "hole_density_of_states_mass_mₑ": 2.5, "effective_density_of_valence_states_at_300_K_per_cm3": 1e+20, "valence_top_at": "zone-boundary point k = (0.5, 0.5, 0)", "distance_to_the_next_valence_band_eV": 0.36}, "ground_state": {"method": "r²SCAN", "program": "dft", "energy_above_hull_meV_per_atom": 35, "magnetic_order": "none"}, "notes_on_the_results": {"notes": ["The gap of these bands, 0.98 eV, is well under HSE06's with spin–orbit coupling, 2.30, but HSE06 can overstate the gaps of such compounds, so either may be the nearer.", "The remaining notes are on the crystal's structure and ground state.", "The crystal lies 35 meV per atom above another structure of this formula, one from our own calculations in space group P-42_1m.", "In our tests on compounds of Rh, Ir, Pd, Pt or Au with oxygen or a halogen, so narrow a gap in r²SCAN was typically 45 to 65% narrower than HSE06's, which may itself be too wide."]}, "run_times": {"this_property": ["r²SCAN single point with band energies, 5 runs (12 atoms, 160 k-points): from 6 s (bands at 126 k-points) to 11 s (bands at 302 k-points) on 16 vCPUs, summing to 39 s.", "BoltzTraP2, band interpolation and Boltzmann transport (12 atoms, 4 bands, 651 irreducible k-points): 10 s on 4 vCPUs (AMD EPYC).", "Together these used 11 vCPU-minutes."]}}